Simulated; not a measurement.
{"formula": "CuNiTe2", "space_group": "P-4m2", "property": "electric field gradients and quadrupole couplings", "method": {"name": "r²SCAN+rVV10", "program": "our DFT code", "known_error": "In our tests on 74 crystals, 83 quadrupole couplings of various elements lay typically 10% from the measured ones, and within 25% four times in five, though small ones can be far off."}, "notes": ["The gradients are for atoms at rest. Vzz is the tensor's principal value of largest size. A coupling is the size of eQVzz/h, for the isotope's tabulated quadrupole moment Q (Stone, IAEA, INDC(NDS)-0833, 2021).", "Spin–orbit coupling is left out, which can move the gradients at and beside Te. In our tests it moved some heavy elements' by next to nothing, and Bi's in Bi₂Se₃ by over half.", "The gradient at Ni is less sure than the known error says. In our repeats of gradients over 0.3 × 10²¹ V/m² that passed our other checks, our DFT code's and VASP's sizes differed by over a quarter at 17 of 48 sites of Ni and 12 of 44 of Ir, against 4% of all others."], "caution": "Some of these results are doubtful; see the notes after them.", "structure": {"cell": {"a": 3.773, "c": 6.035}, "sites": [["Cu", "1a", 0, 0, 0], ["Ni", "1b", 0.5, 0.5, 0], ["Te", "2g", 0, 0.5, 0.2818]], "relaxed_in": "r²SCAN+rVV10", "starting_structure": "a calculated one from the Alexandria database"}, "values": {"sites": {"Cu": {"Vzz_1e21_V_per_m2": 1.58, "asymmetry": 0.0, "Vzz_axis": "along c", "isotope": "63Cu", "quadrupole_coupling_size_MHz": 8.41, "highest_NQR_line_MHz": 4.21}, "Ni": {"Vzz_1e21_V_per_m2": 2.85, "asymmetry": 0.0, "isotope": "61Ni", "quadrupole_coupling_size_MHz": 11.2, "highest_NQR_line_MHz": 5.58}, "Te": {"Vzz_1e21_V_per_m2": -12.3, "asymmetry": 0.1}}}, "ground_state": {"method": "r²SCAN+rVV10", "program": "our DFT code", "energy_above_hull_meV_per_atom": 96, "magnetic_order": "none"}, "notes_on_the_results": {"notes": ["By Löwdin's projections, Cu's d orbitals hold 9.72 electrons, and dxy + dx²−y² − (dxz + dyz)/2 − dz² is +0.04, with z along the axis of Vzz. These counts move charge from anions to cations, so they compare only between sites with like neighbours, and to about 0.03 electron. A positive imbalance makes Vzz more positive, but uneven p orbitals, which aren't counted, often outweigh it.", "At Ni and Te, a coarser mesh of k-points may change the gradient by up to a quarter, or by 0.04 × 10²¹ V/m² where it is small."]}, "run_times": {"this_property": ["Our DFT code, r²SCAN+rVV10 single point with electric field gradients, 2 runs (4 atoms): 16 s (4,500 k-points) and 38 s (11,466 k-points) on 16 vCPUs (AMD EPYC).", "Our DFT code, r²SCAN+rVV10 single point (4 atoms, 2,592 k-points): 45 s on 4 vCPUs (AMD EPYC).", "Together these used 17 vCPU-minutes."]}}